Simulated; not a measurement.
{"formula": "SrCa2VCl8", "space_group": "P2/m", "property": "effective masses", "method": {"name": "r²SCAN+U+rVV10 without spin–orbit coupling or phonons, as the bare bands' conductivity masses, averaged over each edge's carriers at 300 K", "program": "The DFT code and BoltzTraP2 26.3.1"}, "notes": ["A carrier's mass is the harmonic mean over directions.", "The distance to the next band is the least at one k-point, among the states within 0.1 eV of the edge.", "The moments are held in their order, which a real crystal may have lost at 300 K. Another order, even of nearly the same energy, can halve or double a heavy mass.", "Values are capped at 50 mₑ. A heavier mass is only rough, and the interpolation's noise can make it far too light.", "These masses can depend strongly on the U, and with the same U two codes differed by a quarter in one of our tests. Real carriers in such a crystal may hop as small polarons, which are left out.", "The remaining notes are on the crystal's structure and ground state.", "In our tests on five chlorides and bromides, the gap in r²SCAN with a U was up to 1.5 eV too narrow.", "r²SCAN+U+rVV10 can choose the wrong magnetic order, or give one to a crystal that really has none."], "caution": "Some of these results are doubtful; see the notes after them.", "structure": {"cell": {"a": 6.116, "b": 8.2, "c": 6.373, "beta": 90.21}, "sites": [["Sr", "1a", 0, 0, 0], ["Ca", "2l", 0.5, 0.2621, 0.5], ["V", "1b", 0, 0.5, 0], ["Cl", "2m", 0.267, 0, 0.6386], ["Cl", "2n", 0.2457, 0.5, 0.6766], ["Cl", "4o", 0.2349, 0.2793, 0.1554]], "relaxed_in": "r²SCAN+U+rVV10 (U = 1 eV on V)", "starting_structure": "a calculated one from the Alexandria database"}, "values": {"electron_mass_mₑ": 14, "electron_masses_by_direction_mₑ": {"at 13° from c": 5.4, "at 13° from the normal to the bc plane": 34, "along b": "over 50"}, "electron_density_of_states_mass_mₑ": 9.2, "effective_density_of_conduction_states_at_300_K_per_cm3": 7e+20, "distance_to_the_next_conduction_band_of_its_spin_eV": 0.12, "hole_mass_mₑ": "over 50", "hole_masses_by_direction_mₑ": {"along c": 23, "along a": "over 50", "along b": "over 50"}, "hole_density_of_states_mass_mₑ": 17, "effective_density_of_valence_states_at_300_K_per_cm3": 1.8e+21, "distance_to_the_next_valence_band_of_its_spin_eV": 0.0}, "ground_state": {"method": "r²SCAN+U+rVV10", "program": "dft", "energy_above_hull_meV_per_atom": 50, "magnetic_order": "antiferromagnetic", "kind_of_order_is_decided_in_this_method": false}, "notes_on_the_results": {"notes": ["Electrons: 5.44 mₑ at 13° from c, 34.3 at 13° from the normal to the bc plane and 220 along b, with a harmonic mean of 13.8. Their density-of-states mass, with all bands and valleys, is 9.20 mₑ. At the edge's own wavevector, the next band of its spin lies 0.24 eV higher. Among the states within 0.1 eV of the edge, that vertical distance falls to about 0.12 eV.", "Holes: 23.1 mₑ along c, 510 along a and 750 along b, with a harmonic mean of 65. Their density-of-states mass, with all bands and valleys, is 17.0 mₑ. At the edge's own wavevector, the next band of its spin lies 0.09 eV lower. Among the states within 0.1 eV of the edge, that vertical distance falls to zero.", "The magnetic cell is twice as large as the crystal's primitive cell. That folds the bands, so the next band can be the same one, brought from another wavevector.", "The remaining notes are on the crystal's structure and ground state.", "The magnetic order is undecided, since the lowest states are too close to rank with confidence.", "The gap depends on the order: in r²SCAN+U+rVV10 and on the same k-points, another state, with a net moment of 3.0 μB per formula unit, has a gap that is 0.19 eV narrower."], "on_the_method": {"known_error": "We have no test on magnets or on bands as narrow as its electrons' and holes', whose masses depend strongly on the functional and the U, and whose real carriers often hop as small polarons."}}, "run_times": {"this_property": ["r²SCAN+U+rVV10 single point with band energies, 5 runs (24 atoms, 54 k-points, spin-polarised): from 31 s (bands at 1 k-point) to 4.6 min (bands at 320 k-points) on 16 vCPUs, summing to 11 min.", "BoltzTraP2, band interpolation and Boltzmann transport (24 atoms, 10 bands, 126 irreducible k-points): 3 s on 4 vCPUs (Intel Xeon).", "Together these used 2.9 vCPU-hours."]}}